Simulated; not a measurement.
{"formula": "AgNiP4O12", "space_group": "C2/c", "property": "band gap", "method": {"name": "HSE06, without phonons or spin–orbit coupling", "program": "dft", "known_error": "In our tests on 44 magnetic insulators of 3d metals, HSE06 missed the measured gap, mostly an edge of absorption, by 0.7 eV on average, and was usually too wide."}, "notes": ["Whether the gap is direct is judged in the zone of the magnetic cell, which is twice as large as the crystal's primitive cell and folds its bands.", "The remaining notes are on the crystal's structure and ground state.", "r²SCAN+U can choose the wrong magnetic order, or give one to a crystal that really has none."], "values": {"band_gap_eV": 2.35, "gap_type": "indirect, but nearly direct", "least_direct_gap_eV": 2.37, "sizes_of_the_largest_moments_within_atomic_spheres_μB": {"Ni": 1.75, "Ag": 0.61}}, "structure": {"cell": {"a": 12.395, "b": 8.358, "c": 9.7, "beta": 117.08}, "sites": [["Ag", "4e", 0, 0.5483, 0.25], ["Ni", "4c", 0.25, 0.25, 0], ["P", "8f", 0.0085, 0.2337, 0.4752], ["P", "8f", 0.1842, -0.0069, 0.7001], ["O", "8f", 0.0568, 0.3744, 0.4284], ["O", "8f", 0.0571, 0.2601, 0.9271], ["O", "8f", 0.0786, 0.1338, 0.1736], ["O", "8f", 0.1192, 0.1155, 0.559], ["O", "8f", 0.2214, 0.4084, 0.8276], ["O", "8f", 0.2195, 0.0707, 0.8503]], "relaxed_in": "r²SCAN+U (U = 2.4 eV on Ni)", "starting_structure": "a guess, made by putting other elements into another crystal's structure, and relaxing or resizing it with learned potentials"}, "ground_state": {"method": "r²SCAN+U", "program": "dft", "energy_above_hull_meV_per_atom": 3, "band_gap_eV": 1.08, "magnetic_order": "antiferromagnetic"}, "run_times": {"this_property": ["HSE06 single point with band energies (72 atoms, 6 k-points, bands at 6 k-points, spin-polarised): 1.7 min on 32 vCPUs (AMD EPYC)."]}}